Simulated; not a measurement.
{"formula": "Hf5Fe3", "space_group": "P4/mmm", "property": "magnetocrystalline anisotropy and orbital moments", "method": {"name": "r²SCAN with spin–orbit coupling, in the projected form, by second variation, summed by tetrahedra", "program": "dft", "known_error": "On 20 ferromagnetic metals in our tests, given their measured structures and orders, it had the measured easy direction for 16 and the anisotropy constant within a factor of two for 10, but another order can reverse its sign. r²SCAN has no unique form for spins that can tilt. On 60 random magnets with small cells, in the DFT code but with smearing, older PAW data and coarser k-meshes, the spin–orbit part in its multicollinear form, which we trust less, differed from the projected form's by a median of 21%, and had the other sign for 6. In the projected form, second variation came within 10% of self-consistent runs for 56 of the 58 of those that had both."}, "notes": ["The anisotropy field is 2K/M, the magnetic hardness is √(K/μ₀M²), and the bound on the energy product is for a coercivity as large as that field.", "With so heavy an element, second variation can be a third off a self-consistent result.", "The anisotropy is for 0 K, and includes the dipolar energy. We haven't tested the orbital moments against measurements.", "An element's sites are numbered as they come in the structure.", "The remaining notes are on the crystal's structure and ground state.", "r²SCAN puts the magnetic metals Cr, Fe and Co too low in energy beside many of their compounds, so one that has been made can seem unstable, most of all where that element is among its competing phases.", "r²SCAN can give a metal moments that are too large, or that the real one lacks, and can choose the wrong order."], "values": {"anisotropy_constant_MJ_per_m3": 6.62, "anisotropy_energy_meV_per_magnetic_atom": 1.9, "easy_axis": "c", "direction_is_clear_of_the_k_point_error": true, "anisotropy_field_T": 51, "magnetic_hardness_parameter": 8.9, "bound_on_the_energy_product_kJ_per_m3": 21, "spin_magnetisation_T": 0.32, "orbital_moments_μB": {"spins along c": {"Hf1": -0.036, "Hf3": -0.003, "Fe1": 0.035, "Fe2": 0.027}, "spins along a": {"Hf1": -0.034, "Hf3": -0.013, "Fe1": 0.043, "Fe2": 0.028}}}, "structure": {"cell": {"a": 3.179, "c": 13.815}, "sites": [["Hf", "1a", 0, 0, 0], ["Hf", "2g", 0, 0, 0.224], ["Hf", "2h", 0.5, 0.5, 0.3878], ["Fe", "1b", 0, 0, 0.5], ["Fe", "2h", 0.5, 0.5, 0.1157]], "relaxed_in": "r²SCAN", "starting_structure": "a calculated one from the Alexandria database"}, "ground_state": {"method": "r²SCAN", "program": "dft", "energy_above_hull_meV_per_atom": 93, "magnetic_order": "ferromagnetic"}, "notes_on_the_results": {"notes": ["Spin–orbit coupling is added to the collinear state by second variation. In r²SCAN the spin moments within atomic spheres are Hf1 −0.35, Fe1 1.67, Fe2 1.41 μB. The magnetic atoms are taken to be those of Fe1 and Fe2.", "The easy axis is c. Spins at right angles to it, along a, cost 1.92 meV per magnetic atom more, so K = 6.62 MJ/m³, to within about 0.22 from the k-points and how they are summed.", "In meV per magnetic atom, the energy along a less that along c is made of +1.92 from spin–orbit coupling in second variation with smearing, +0.00 from removing the smearing and +0.00 from the dipolar fields between the atoms (without a sample's shape). Half the change in each element's spin–orbit energy is Hf +1.71, Fe +0.17. That splits what two elements cause together equally between them, and would add up to the first part if second order were exact.", "Orbital moments are means over a site's atoms, projected on orthogonalised (Löwdin) atomic orbitals, in second variation, and positive where parallel to the atom's spin.", "The dipolar part is summed over the spin density of the run without spin–orbit coupling. It leaves out each atom's field on itself, taking an atom to be all the points that lie nearest to it.", "In its projected form, r²SCAN sees the spin density only along the direction that is being tested, so a tilt of the spins away from that direction has no exchange field.", "The finest k-mesh has 2,304 points. The directions' energies are summed on it by tetrahedra, which have no smearing but converge more slowly with the k-mesh. The density, the spin and orbital moments and the elements' shares have a Gaussian smearing of 0.1 eV. The PAW data and the cutoff, of 561 eV, are the defaults of the DFT code."]}, "run_times": {"this_property": ["r²SCAN single point (8 atoms, 288 k-points, spin-polarised): 36 s on 4 vCPUs (Intel Xeon).", "NumPy and SciPy, dipolar sum over the spin density: 5 s on 4 vCPUs (Intel Xeon).", "r²SCAN single point with force-theorem magnetic anisotropy, continued from the converged state (8 atoms, 288 k-points, 2,304-point k-mesh for the non-self-consistent bands, spin-polarised): 4.0 min on 4 vCPUs (Intel Xeon).", "Together these used 19 vCPU-minutes."]}}